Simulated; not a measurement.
{"formula": "Hf2Rh2Au", "space_group": "P4/mbm", "property": "Bader charges", "method": {"name": "r²SCAN, with Bader's analysis of the density", "program": "our DFT code", "known_error": "In our tests on over 100 crystals, our DFT code's and VASP's mean charges of an element differed by 0.01 e in the median, and by about 0.3 e at most, in perchlorates, where our DFT code's match a calculation with all the electrons."}, "notes": ["A Bader charge is not an oxidation state: in a salt it's usually smaller, and in an alloy it also counts how the atoms share the space.", "Our own script averages the atoms' charges, and gives any maximum of the density on a bond between two like atoms of a non-metal or metalloid to those atoms.", "Electrons between the atoms, as in an electride, count as an atom's unless the density has a maximum there.", "The values leave out spin–orbit coupling."], "values": {"mean_charges_e": {"Hf": 1.73, "Rh": -1.34, "Au": -0.78}, "mean_basin_volumes_Å3": {"Hf": 13.0, "Rh": 19.7, "Au": 22.6}}, "structure": {"cell": {"a": 7.455, "c": 3.169}, "sites": [["Hf", "4g", 0.1644, 0.6644, 0], ["Rh", "4h", 0.3645, 0.8645, 0.5], ["Au", "2b", 0, 0, 0.5]], "relaxed_in": "r²SCAN", "starting_structure": "a calculated one from the Alexandria database"}, "ground_state": {"method": "r²SCAN", "program": "our DFT code", "energy_above_hull_meV_per_atom": 75, "magnetic_order": "none"}, "run_times": {"this_property": ["Our DFT code, r²SCAN single point with Bader charges (10 atoms, 500 k-points): 49 s on 4 vCPUs (Intel Xeon)."]}}